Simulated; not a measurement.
{"formula": "Pd5Ga3", "space_group": "Cmmm", "property": "orbital make-up of the electronic states", "method": {"name": "r²SCAN, with Löwdin's projections of the states", "program": "our DFT code", "known_error": "In our tests on 61 crystals, our DFT code and VASP agreed within 0.05 eV on a centre and 1 point on a share nine times in ten, but another choice of orbitals often changes a share by 10 to 60% of itself, and typically moves a centre by 0.1 eV, or by 0.3 for an early metal's d and 0.7 for a metal's p."}, "notes": ["Our DFT code projects the states on free atoms' orbitals, made orthogonal by Löwdin's method, and our own script averages over energy, so counts and shares are approximate.", "A shell's centre is the mean energy of the middle 80% of its filled states, over all its element's atoms, and its marks are the means around their 10% and 90% points. Its count includes its share of the bonds, so a formally empty shell has one too.", "Energies are from the Fermi level, and states are counted down to −12 eV, or −17 for Ga 4s and Ga 4p. A shell may have gaps between its marks, so its centre is a mean and needn't be a level. Weight in a distant band can pull a mark far out, and the centre too.", "Densities of states are of both spins, and are converged to about 5%, except beside narrow peaks and in dips. Those at the Fermi level are averaged over about 0.1 eV, so beside a steep edge they take in its tail.", "The rest of the states lies in shells that aren't named, such as most elements' outer s, or in no orbital, as between the atoms. Most metals' empty p shells aren't projected on, so their neighbours' counts and shares take in part of that weight."], "caution": "The crystal's structure or ground state is in some doubt; see the notes after the results.", "structure": {"cell": {"a": 7.273, "b": 8.133, "c": 3.941}, "sites": [["Pd", "2a", 0, 0, 0], ["Pd", "4e", 0.25, 0.25, 0], ["Pd", "4h", 0.2896, 0, 0.5], ["Ga", "2b", 0.5, 0, 0], ["Ga", "4j", 0, 0.2118, 0.5]], "relaxed_in": "r²SCAN", "starting_structure": "a calculated one from the Alexandria database"}, "values": {"filled_shells": {"Pd 4d": {"electrons_per_atom": 9.3, "centre_eV": -3.49, "lower_mark_eV": -5.5, "upper_mark_eV": -1.8}, "Ga 4s": {"electrons_per_atom": 1.1, "centre_eV": -7.17, "lower_mark_eV": -9.5, "upper_mark_eV": -1.7}, "Ga 4p": {"electrons_per_atom": 2.0, "centre_eV": -4.27, "lower_mark_eV": -7.6, "upper_mark_eV": -1.0}}, "states_at_the_fermi_level_per_eV_per_atom": 0.34, "mean_states_per_eV_per_atom_in_ranges_from_the_fermi_level": {"−1.5 to 0 eV": 0.36, "−0.3 to 0 eV": 0.26, "0 to 0.3 eV": 0.41, "0 to 1.5 eV": 0.34}, "shares_at_the_fermi_level_percent": {"Pd 4d": 48, "Ga 4p": 38, "Ga 4s": 5, "the rest": 9}, "states_at_the_fermi_level_per_eV_per_atom_of_its_element": {"Pd 4d": 0.26, "Ga 4s": 0.048, "Ga 4p": 0.34}}, "ground_state": {"method": "r²SCAN", "program": "our DFT code", "energy_above_hull_meV_per_atom": 29, "magnetic_order": "none"}, "notes_on_the_results": {"notes": ["Within 1.5 eV of the Fermi level the density of states, per eV and atom and averaged over about 0.1 eV, is highest (0.75) at −1.30 eV. Within 1.5 eV of the Fermi level it is lowest (0.15) at −0.45 eV.", "The remaining notes are on the crystal's structure and ground state.", "Another structure of this formula, one from the Materials Project in space group Pbam, lies 16 meV per atom below the crystal."]}, "run_times": {"this_property": ["Our DFT code, r²SCAN single point with density of states (8 atoms, 441 k-points, 2,448-point k-mesh for the density of states): 17 s on 16 vCPUs (AMD EPYC)."]}}